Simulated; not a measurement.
{"formula": "Zr2Au", "space_group": "I4/mmm", "property": "electron–phonon coupling and superconductivity", "method": {"name": "An attempt at harmonic phonons and their coupling to the electrons by linear response in PBEsol, with spin–orbit coupling", "program": "dft", "known_error": "In our tests on 11 heavy superconductors it gave 0.4 to 3.4 times the measured transition temperatures, and typically 0.8 times."}, "notes": ["The second relaxation has no spin–orbit coupling.", "It's in PBEsol since we don't run r²SCAN's linear response with spin–orbit coupling."], "caution": "The crystal's structure or ground state is in some doubt; see the notes after the results.", "structure": {"cell": {"a": 3.297, "c": 11.667}, "sites": [["Zr", "4e", 0, 0, 0.3402], ["Au", "2a", 0, 0, 0]], "relaxed_in": "r²SCAN", "starting_structure": "a measured one from the Crystallography Open Database"}, "values": {"electron_phonon_coupling_lambda": null, "superconducting_temperature_K": null}, "ground_state": {"method": "r²SCAN", "program": "dft", "energy_above_hull_meV_per_atom": 0, "magnetic_order": "none"}, "notes_on_the_results": {"notes": ["No value is given. In PBEsol it has an imaginary harmonic phonon, of 3.4i meV at q = (0.2, 0, 1) in the reciprocal axes of the cell that is given. The crystal may distort, or be held by its atoms' own motion, or the functional may be wrong. A mode this small can also come from too few k-points. In that phonon, Au has 63% of the atoms' mean square displacement and Zr 37%. That displacement is 69% along c and 31% in the plane of a and b. Of the mean square motion between Au and its nearest neighbours (Zr), 15% is along the bonds and the rest across them. For the linear response, the crystal was first relaxed again in PBEsol, where its volume is 3.0% smaller.", "The remaining notes are on the crystal's structure and ground state.", "Learned potentials relaxed some other structures of this formula and put them higher, and DFT didn't calculate them, so one may still be lower."]}, "run_times": {"this_property": ["PBEsol single point (3 atoms, 147 k-points): 3 s on 4 vCPUs (Intel Xeon 6975P-C).", "PBEsol relaxation, 2 runs (3 atoms): 5 s (576 k-points, 5 steps) and 13 s (3,200 k-points, 6 steps) on 4 vCPUs.", "PBEsol+SOC DFPT electron–phonon coupling with its ground state, Boltzmann resistivity and Eliashberg equations, stopped early after an imaginary phonon (3 atoms, 675 k-points, 25-point q-mesh): 79 s on 60 vCPUs (Intel Xeon).", "Together these used 80 vCPU-minutes."]}}